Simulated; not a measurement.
{"formula": "LaGaO3", "space_group": "Pnma", "property": "the band gap in LAK, TASK, mTASK or HLE17, semilocal stand-ins for a hybrid", "method": {"name": "a meta-GGA made for gaps, starting from the crystal as relaxed in r²SCAN", "program": "GPAW 26.7.0", "settings": {"functional": "HLE17"}, "run_in": "HLE17", "in_general": "Each meta-GGA is self-consistent on the ground state's structure and magnetic order, without spin–orbit coupling. In our tests against measured gaps, mean errors for s–p semiconductors and wide-gap insulators were: TASK +0.1 and −0.5 eV, mTASK +0.4 and +0.5, LAK −0.2 and −2.4, HLE17 −0.3 and −1.7, and r²SCAN −0.6 and −2.5. All were low for oxides with empty d shells, and TASK averaged −0.7 in oxides and fluorides. The tests of TASK, mTASK, LAK and HLE17 were in VASP. Here GPAW gives the levels, calling Libxc through a wrapper of our own, and our own scripts find the band edges. In GPAW's input, TASK's name is only a placeholder, in whose place that wrapper puts HLE17.", "caveats": ["HLE17's authors scaled its exchange and correlation empirically, partly to match semiconductors' measured band gaps, and this crystal may have been among those used."]}, "caution": "Some of these results are doubtful; see the notes after them.", "values": {"band_gap_in_HLE17_in_eV": 3.56, "excess_of_the_least_direct_gap_over_the_band_gap_in_HLE17_in_eV": 0.02}, "structure": {"cell": {"a": 5.501, "b": 7.782, "c": 5.522}, "sites": [["La", "4c", 0.0203, 0.25, 0.4947], ["Ga", "4a", 0, 0, 0], ["O", "4c", -0.0086, 0.25, 0.9307], ["O", "8d", 0.2261, 0.5371, 0.7267]], "relaxed_in": "r²SCAN", "starting_structure": "a measured one from the Crystallography Open Database"}, "notes_on_the_results": {"notes": ["Band gap in HLE17, by GPAW, on the structure that r²SCAN gave: 3.56 eV, indirect, from the zone-boundary point k = (0.5, 0, 0.5) to Γ. The least direct gap is 3.58 eV, at the zone-boundary point k = (0.5, 0, 0.5). Here k is in the reciprocal axes of the conventional cell.", "GPAW's PAW file for La is our own, made in PBEsol with 4s, 4p and 4d in the valence, since HLE17 contracts those shells, and the outer d and f levels depend on them. We also made the file for Ga, with 3d in the valence. In HLE17 such files are untested against an all-electron program on any crystal. Where an edge lies in a flat f band, its place, and whether the gap is direct, are uncertain.", "HLE17's gap here is narrower than even r²SCAN's, probably at least in part because it pulls the empty f levels of La too low.", "Band gap in r²SCAN itself, by our DFT code in the ground state: 4.39 eV, indirect, from the zone-boundary point k = (0.5, 0, 0.5) to Γ."], "on_the_method": {"caveats": ["HLE17's gap here is narrower than even r²SCAN's, probably at least in part because it pulls the empty f levels of La too low."]}}, "run_times": {"this_calculation": ["GPAW, HLE17 ground state and band-edge search, with the making of its PAW files (20 atoms, 36 k-points): 45 min on 16 vCPUs (AMD EPYC)."]}}